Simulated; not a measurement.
{"formula": "Rb2CmNb2O7", "space_group": "Cmcm", "property": "electric field gradients and quadrupole couplings", "method": {"name": "r²SCAN", "program": "dft", "known_error": "In our tests on 74 crystals, none a known magnet or with a U, 83 quadrupole couplings lay typically 10% from the measured ones, but small ones can be far off, and in four salts with nearly degenerate d orbitals Fe's Mössbauer splittings were mostly 1.6 to 3 times too large."}, "notes": ["The gradients are for atoms at rest. Vzz is the tensor's principal value of largest size. A coupling is the size of eQVzz/h, for the isotope's tabulated quadrupole moment Q (Stone, IAEA, INDC(NDS)-0833, 2021). A site's number counts its element's sites in the structure's order.", "Spin–orbit coupling is left out, which can move the gradients at and beside Cm. In our tests it moved some heavy elements' by next to nothing, and Bi's in Bi₂Se₃ by over half.", "The gradients are those of the magnetic state, whose order, uneven filling of the orbitals or slight distortion can give a site a gradient or an asymmetry that the structure's symmetry forbids. Where it makes a site's atoms differ, the largest is given. An NQR line leaves out the hyperfine field of that order, which would split it.", "The remaining notes are on the crystal's structure and ground state.", "Nearly all the compounds of Cm from which the hull is built are copies of like elements' compounds, so a missing competing phase is likelier than usual.", "Without a U, r²SCAN can turn an insulating oxide or halide with moments into a metal.", "r²SCAN can choose the wrong magnetic order in a metal."], "caution": "Some of these results are doubtful; see the notes after them.", "structure": {"cell": {"a": 22.467, "b": 5.669, "c": 5.647}, "sites": [["Rb", "8g", 0.193, 0.226, 0.25], ["Cm", "4c", 0, 0.2461, 0.25], ["Nb", "8g", 0.0925, 0.75, 0.25], ["O", "4c", 0, 0.8276, 0.25], ["O", "8e", 0.0913, 0, 0], ["O", "8e", 0.4326, 0, 0], ["O", "8g", 0.174, 0.7092, 0.25]], "relaxed_in": "r²SCAN", "starting_structure": "a guess, made by putting other elements into another crystal's structure, with its cell estimated from like compounds, by learned potentials and a fit to DFT's volumes"}, "values": {"sites": {"Rb": {"Vzz_1e21_V_per_m2": 2.51, "asymmetry": 0.55, "isotope": "87Rb", "quadrupole_coupling_size_MHz": 8.09, "highest_NQR_line_MHz": 4.24}, "Cm": {"Vzz_1e21_V_per_m2": null}, "Nb": {"Vzz_1e21_V_per_m2": -3.24, "asymmetry": 0.39, "Vzz_axis": "along a (towards a neighbouring O)", "isotope": "93Nb", "quadrupole_coupling_size_MHz": 25.1, "highest_NQR_line_MHz": 4.13}, "O1": {"Vzz_1e21_V_per_m2": 0.99, "asymmetry": 0.62, "isotope": "17O", "quadrupole_coupling_size_MHz": 0.614, "highest_NQR_line_MHz": 0.173}, "O2": {"Vzz_1e21_V_per_m2": -2.36, "asymmetry": 0.5, "isotope": "17O", "quadrupole_coupling_size_MHz": 1.46, "highest_NQR_line_MHz": 0.42}, "O3": {"Vzz_1e21_V_per_m2": -1.53, "asymmetry": 0.84, "isotope": "17O", "quadrupole_coupling_size_MHz": 0.948, "highest_NQR_line_MHz": 0.258}, "O4": {"Vzz_1e21_V_per_m2": -2.96, "asymmetry": 0.06, "isotope": "17O", "quadrupole_coupling_size_MHz": 1.83, "highest_NQR_line_MHz": 0.549}}}, "ground_state": {"method": "r²SCAN", "program": "dft", "energy_above_hull_meV_per_atom": 2, "magnetic_order": "antiferromagnetic"}, "notes_on_the_results": {"notes": ["In 10²¹ V/m², Vzz comes out as −33.6 (asymmetry 0.33) at Cm. That isn't given as a value, since the f shell may be partly filled, and this calculation can't be relied on for which of its orbitals are filled.", "By Löwdin's projections, Nb's d orbitals hold 3.25 electrons, and dxy + dx²−y² − (dxz + dyz)/2 − dz² is +0.21, with z along the axis of Vzz. These counts move charge from anions to cations, so they compare only between sites with like neighbours, and to about 0.03 electron. A positive imbalance makes Vzz more positive, but uneven p orbitals, which aren't counted, often outweigh it.", "At Rb, O1, O2, O3 and O4, a coarser mesh of k-points may change the gradient by up to a quarter, or by 0.04 × 10²¹ V/m² where it is small.", "Where the asymmetry is near 1, Vzz's sign and axis say little.", "The remaining notes are on the crystal's structure and ground state.", "The ground state's Fermi level lies about 1.2 eV above a gap of about 2.4 eV, with 4 electrons between them for every 48 atoms."]}, "run_times": {"this_property": ["r²SCAN single point with electric field gradients, 2 runs (48 atoms, spin-polarised): 5.2 min (75 k-points) and 14 min (175 k-points) on 16 vCPUs (Intel Xeon).", "r²SCAN single point (48 atoms, 144 k-points, spin-polarised): 17 min on 16 vCPUs (Intel Xeon).", "Together these used 9.7 vCPU-hours."]}}